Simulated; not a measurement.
{"material": "amorphous SiO₂/largely crystalline HfO₂ with an oxide layer of 75% Ba and 25% Ta", "family": "dipole layers between amorphous silica and largely crystalline hafnia", "design": {"dopant": "Ta", "codopant": "Ba", "share": 75}, "added_cations_1e14_per_cm2": {"Ba": 5.44, "Ta": 1.81}, "method": "Learned potentials made this structure. NEP89 quenched the two films, and PET-MAD relaxed them, and then, with every mass set to 25 u, melted the middle of the stack at 5000 K, held it at 3200 K for 4.5 ps, cooled it to 1400 K in 9 ps and then to 100 K, and relaxed it. r²SCAN at 500 eV (PAW, Γ point, dipole correction) then relaxed it for up to 12 steps, towards 0.12 eV/Å. Atoms tagged 0 stayed where the potentials put them, and those tagged 2 moved as one body. The undoped stacks' and crystalline oxides' values were calculated beforehand in the DFT code, with the same PAW files. A threshold shift is the vacuum step of a blank, which is the same stack with a layer of HfO₂, less this stack's.", "check_against_measurements": "This method missed its check: for six elements, differences between mean shifts were 0.32 V off, where 0.25 was allowed and predicting no change gives 0.44. That supports a large change's direction, and not its size. The other quantities are unchecked. No measured shift was compared for Ba.", "limits": "There is no silicon channel, gate metal or fixed charge, and the layer was put at the interface by hand. The potentials have no explicit long-range electrostatics. PET-MAD's energies favour large dipoles more than r²SCAN's do, so it probably exaggerates differences between layers. The slab's free faces can set its gap. The melt's height is fixed by an assumed volume for each oxide, which the added thickness mostly repeats.", "note": "This is one small glass. Its step scatters from glass to glass by 0.6 to 1.2 V, depending on the layer, so only the mean of many is a prediction. A state's shares are as the DFT code divides it among the atoms, and another division would give other shares.", "zero_of_the_shifts": "The blank only adds HfO₂ to HfO₂, which should shift nothing, yet its vacuum step lies 0.26 ± 0.05 V from that of the stack with no layer, for an unknown cause. So the zero of these shifts is unsure by about that much, and those from the blank were mostly more negative than the measured ones.", "threshold_shift_of_all_cells_V": {"mean": -1.09, "standard_error": 0.079, "cells": 127, "mean_from_the_stack_with_no_layer": -0.825}, "r2SCAN": {"vacuum_step_hafnia_less_silica_eV": -0.747, "slab_gap_eV": 4.106, "highest_filled_state_shares": {"O": 0.94, "Si": 0.04, "Hf": 0.0, "Ba": 0.01, "Ta": 0.0}, "lowest_empty_state_shares": {"O": 0.5, "Si": 0.01, "Hf": 0.29, "Ba": 0.06, "Ta": 0.14}, "threshold_shift_V": -1.148, "largest_force_left_eV_per_angstrom": 0.104, "dopants": {"Ba": {"effective_coordination_number": 5.75, "oxygen_bond_angstrom": 2.726, "share_of_its_oxygens_on_Si": 0.41, "share_of_its_oxygens_on_Hf": 0.55}, "Ta": {"effective_coordination_number": 3.9, "oxygen_bond_angstrom": 1.852, "share_of_its_oxygens_on_Si": 0.12, "share_of_its_oxygens_on_Hf": 0.5}}, "Si_O_Si_bridges": 44, "oxygens_on_one_Si": 8, "O_O_bonds": 0}, "structure_from_the_learned_potentials": {"cell_angstrom": [10.5, 10.5, 30.0], "elements": "O O O O Si Si O Si Si Si Si O O Si O O O O Si O O O Si O O O Si Si O Si Si Si Si O O O O Si O O O Si O Si O O O O Si O O O O O O Si Si O Si O O O O O Si O O O O Si O O Hf O O O O O O O O O O O O O O Hf O Hf O Hf O O Hf O O O O O Hf Hf O Hf O O O O O Hf O Hf Hf Hf O Hf O Hf O Hf O O O O O O Hf Hf Hf O Hf O O O Hf Hf Hf O O O O Hf Hf O Ba Ba Ta O Ba O Ba O O O Ta O O Ba O Ba O O O", "tags": "1110011010111111010010010010010001010111011110111000001101001110101001011121111211222112221122121211212122222221122212121212111222121121211211121111111111111111111", "positions_angstrom": [[8.197, 10.37, 11.497], [8.746, 2.666, 12.351], [10.337, 2.513, 14.482], [1.158, 9.436, 7.411], [10.282, 9.322, 8.218], [7.313, 3.068, 11.628], [10.023, 8.467, 12.23], [3.871, 9.848, 6.726], [9.131, 9.751, 12.702], [7.702, 5.45, 6.677], [4.108, 0.1, 9.636], [1.633, 2.607, 12.46], [2.196, 4.988, 11.563], [6.99, 4.848, 13.965], [0.865, 6.906, 10.372], [8.153, 9.399, 13.987], [6.388, 6.367, 6.478], [7.739, 6.041, 13.097], [8.786, 3.986, 9.07], [4.925, 8.612, 6.556], [10.227, 4.084, 9.684], [4.45, 1.598, 9.047], [5.206, 7.167, 7.239], [5.94, 10.432, 12.87], [5.641, 7.363, 8.804], [8.546, 9.056, 5.638], [1.569, 4.143, 12.8], [4.771, 2.083, 7.534], [7.656, 3.997, 5.943], [2.134, 5.899, 10.249], [1.164, 9.407, 5.8], [3.706, 4.853, 8.134], [9.131, 0.048, 6.041], [4.85, 4.865, 9.274], [3.899, 6.18, 7.198], [7.682, 3.824, 10.285], [9.299, 10.493, 7.67], [6.569, 9.059, 13.553], [2.994, 0.117, 10.757], [5.449, 8.451, 14.448], [9.624, 7.906, 7.757], [7.419, 6.815, 11.721], [10.485, 4.638, 12.98], [6.565, 0.21, 11.37], [5.579, 10.053, 10.242], [0.422, 7.996, 5.392], [10.306, 9.201, 9.823], [3.526, 6.814, 10.346], [5.051, 6.343, 9.924], [3.931, 3.467, 7.302], [6.352, 2.299, 7.402], [4.395, 0.877, 6.491], [0.125, 0.099, 5.334], [2.744, 9.601, 5.541], [6.117, 6.136, 11.077], [10.085, 7.816, 10.733], [9.46, 7.758, 6.121], [8.344, 4.062, 14.567], [7.792, 2.586, 6.748], [8.871, 6.288, 5.901], [6.862, 8.26, 12.153], [6.48, 1.786, 11.157], [6.449, 3.84, 12.769], [8.246, 1.367, 5.758], [0.475, 1.007, 14.454], [8.867, 2.793, 7.959], [10.307, 0.258, 13.179], [2.251, 5.004, 8.833], [7.91, 5.144, 8.283], [9.473, 3.51, 13.526], [3.472, 9.816, 8.314], [8.673, 6.994, 10.679], [1.811, 2.498, 19.248], [0.587, 4.223, 18.871], [1.469, 9.453, 24.663], [8.352, 2.505, 21.043], [8.552, 1.202, 18.85], [8.379, 4.236, 19.044], [5.69, 5.887, 20.966], [6.711, 5.955, 24.666], [5.87, 4.342, 18.906], [3.126, 5.925, 20.936], [1.783, 7.703, 22.846], [9.526, 9.458, 24.613], [9.523, 5.962, 24.621], [2.178, 9.287, 17.257], [3.114, 2.452, 20.977], [5.564, 0.706, 24.235], [4.314, 4.213, 22.653], [8.156, 5.959, 23.144], [3.146, 4.183, 19.048], [4.475, 7.509, 20.524], [4.313, 0.706, 22.648], [7.039, 4.208, 22.85], [7.104, 6.008, 19.454], [7.038, 0.707, 22.85], [0.417, 5.968, 20.706], [4.269, 5.965, 24.611], [8.387, 5.955, 21.047], [3.5, 9.449, 20.866], [5.567, 4.207, 24.238], [4.383, 0.852, 20.541], [7.037, 7.707, 22.853], [4.527, 4.232, 20.523], [1.786, 0.706, 22.846], [9.566, 0.707, 22.66], [9.525, 2.457, 24.615], [6.712, 9.457, 24.666], [1.784, 4.209, 22.84], [2.901, 9.455, 23.13], [4.27, 9.458, 24.603], [2.173, 0.635, 16.641], [1.904, 9.362, 19.267], [0.321, 0.705, 24.241], [9.565, 4.209, 22.661], [5.563, 7.706, 24.238], [3.124, 7.602, 19.07], [0.322, 4.206, 24.242], [2.213, 4.66, 14.236], [0.319, 7.704, 24.244], [0.498, 9.454, 20.725], [1.468, 5.952, 24.664], [4.298, 0.647, 16.423], [1.468, 2.459, 24.657], [3.158, 0.808, 18.959], [5.858, 0.417, 19.181], [7.17, 2.584, 19.371], [2.904, 5.957, 23.133], [8.153, 9.457, 23.142], [4.271, 2.458, 24.602], [9.801, 4.235, 20.55], [6.712, 2.457, 24.662], [6.694, 2.256, 17.199], [5.779, 7.51, 19.017], [8.156, 2.457, 23.14], [9.702, 7.756, 20.472], [2.903, 2.458, 23.128], [5.635, 2.486, 20.708], [8.5, 9.47, 20.983], [9.566, 7.704, 22.66], [0.628, 7.718, 18.876], [1.806, 5.944, 19.185], [9.701, 0.64, 20.434], [4.313, 7.705, 22.65], [0.947, 1.944, 10.22], [9.413, 8.611, 16.739], [5.961, 0.542, 17.301], [0.354, 2.432, 20.677], [4.335, 3.778, 16.532], [0.086, 0.457, 15.939], [9.593, 2.992, 16.947], [1.908, 2.523, 17.177], [5.945, 5.179, 15.092], [2.448, 5.875, 17.008], [1.567, 6.118, 15.371], [2.229, 7.671, 14.701], [6.911, 9.668, 16.65], [3.223, 9.487, 13.015], [10.314, 6.273, 15.775], [4.484, 7.822, 16.66], [8.507, 7.348, 18.882], [0.708, 0.626, 18.802], [2.087, 0.804, 14.573]]}, "structure_after_r2SCAN": {"cell_angstrom": [10.5, 10.5, 30.0], "elements": "O O O O Si Si O Si Si Si Si O O Si O O O O Si O O O Si O O O Si Si O Si Si Si Si O O O O Si O O O Si O Si O O O O Si O O O O O O Si Si O Si O O O O O Si O O O O Si O O Hf O O O O O O O O O O O O O O Hf O Hf O Hf O O Hf O O O O O Hf Hf O Hf O O O O O Hf O Hf Hf Hf O Hf O Hf O Hf O O O O O O Hf Hf Hf O Hf O O O Hf Hf Hf O O O O Hf Hf O Ba Ba Ta O Ba O Ba O O O Ta O O Ba O Ba O O O", "tags": "1110011010111111010010010010010001010111011110111000001101001110101001011121111211222112221122121211212122222221122212121212111222121121211211121111111111111111111", "positions_angstrom": [[8.231, 10.369, 11.496], [8.78, 2.652, 12.37], [10.397, 2.492, 14.496], [1.158, 9.436, 7.411], [10.282, 9.322, 8.218], [7.352, 3.069, 11.647], [10.051, 8.472, 12.231], [3.871, 9.848, 6.726], [9.175, 9.768, 12.706], [7.702, 5.45, 6.677], [4.126, 0.096, 9.637], [1.685, 2.589, 12.464], [2.214, 4.966, 11.544], [7.046, 4.844, 13.987], [0.877, 6.906, 10.384], [8.196, 9.419, 13.986], [6.388, 6.367, 6.478], [7.772, 6.045, 13.107], [8.786, 3.986, 9.07], [4.925, 8.612, 6.556], [10.237, 4.101, 9.661], [4.45, 1.598, 9.047], [5.206, 7.167, 7.239], [5.986, 10.446, 12.872], [5.641, 7.363, 8.804], [8.546, 9.056, 5.638], [1.613, 4.126, 12.801], [4.771, 2.083, 7.534], [7.656, 3.997, 5.943], [2.141, 5.899, 10.248], [1.164, 9.407, 5.8], [3.706, 4.853, 8.134], [9.131, 0.048, 6.041], [4.854, 4.87, 9.269], [3.899, 6.18, 7.198], [7.708, 3.831, 10.302], [9.299, 10.493, 7.67], [6.615, 9.079, 13.568], [3.02, 0.112, 10.763], [5.5, 8.481, 14.475], [9.624, 7.906, 7.757], [7.429, 6.82, 11.736], [10.529, 4.609, 12.979], [6.597, 0.219, 11.369], [5.605, 10.064, 10.239], [0.422, 7.996, 5.392], [10.316, 9.194, 9.82], [3.535, 6.809, 10.348], [5.062, 6.342, 9.929], [3.931, 3.467, 7.302], [6.352, 2.299, 7.402], [4.395, 0.877, 6.491], [0.125, 0.099, 5.334], [2.744, 9.601, 5.541], [6.122, 6.145, 11.089], [10.095, 7.818, 10.737], [9.46, 7.758, 6.121], [8.4, 4.056, 14.58], [7.792, 2.586, 6.748], [8.871, 6.288, 5.901], [6.87, 8.261, 12.171], [6.515, 1.794, 11.16], [6.497, 3.839, 12.792], [8.246, 1.367, 5.758], [0.556, 0.993, 14.462], [8.867, 2.793, 7.959], [10.362, 0.258, 13.189], [2.251, 5.004, 8.833], [7.91, 5.144, 8.283], [9.523, 3.486, 13.544], [3.472, 9.816, 8.314], [8.678, 7.009, 10.689], [1.893, 2.436, 19.296], [0.671, 4.162, 18.913], [1.566, 9.388, 24.708], [8.437, 2.437, 21.08], [8.618, 1.118, 18.888], [8.465, 4.161, 19.086], [5.78, 5.825, 21.012], [6.809, 5.89, 24.711], [5.948, 4.273, 18.952], [3.221, 5.864, 20.971], [1.881, 7.638, 22.892], [9.624, 9.393, 24.659], [9.62, 5.897, 24.666], [2.22, 9.237, 17.294], [3.2, 2.388, 21.014], [5.661, 0.64, 24.28], [4.411, 4.148, 22.698], [8.253, 5.894, 23.189], [3.232, 4.121, 19.09], [4.56, 7.448, 20.562], [4.411, 0.64, 22.693], [7.136, 4.142, 22.896], [7.19, 5.942, 19.502], [7.135, 0.642, 22.895], [0.511, 5.902, 20.749], [4.367, 5.9, 24.656], [8.48, 5.89, 21.089], [3.571, 9.385, 20.911], [5.665, 4.142, 24.283], [4.46, 0.785, 20.58], [7.135, 7.642, 22.898], [4.613, 4.171, 20.57], [1.884, 0.64, 22.891], [9.663, 0.642, 22.705], [9.623, 2.392, 24.66], [6.81, 9.392, 24.711], [1.881, 4.144, 22.886], [2.999, 9.39, 23.175], [4.368, 9.393, 24.648], [2.262, 0.576, 16.665], [1.983, 9.303, 19.317], [0.418, 0.64, 24.286], [9.662, 4.144, 22.706], [5.66, 7.641, 24.284], [3.207, 7.548, 19.11], [0.419, 4.141, 24.287], [2.276, 4.652, 14.217], [0.416, 7.639, 24.29], [0.578, 9.392, 20.766], [1.565, 5.887, 24.71], [4.397, 0.563, 16.469], [1.566, 2.394, 24.702], [3.231, 0.744, 18.997], [5.914, 0.332, 19.207], [7.251, 2.519, 19.422], [3.001, 5.892, 23.178], [8.251, 9.392, 23.187], [4.368, 2.393, 24.647], [9.887, 4.175, 20.591], [6.809, 2.392, 24.707], [6.779, 2.199, 17.242], [5.854, 7.428, 19.048], [8.253, 2.392, 23.186], [9.784, 7.688, 20.516], [3.0, 2.393, 23.173], [5.714, 2.412, 20.745], [8.572, 9.405, 21.022], [9.663, 7.639, 22.705], [0.709, 7.656, 18.926], [1.889, 5.885, 19.229], [9.781, 0.576, 20.476], [4.41, 7.64, 22.695], [1.046, 1.996, 10.193], [9.518, 8.564, 16.811], [6.071, 0.469, 17.335], [0.438, 2.376, 20.72], [4.436, 3.729, 16.603], [0.17, 0.435, 15.945], [9.672, 2.911, 16.994], [1.996, 2.458, 17.214], [6.014, 5.182, 15.126], [2.543, 5.818, 17.023], [1.677, 6.104, 15.381], [2.381, 7.652, 14.744], [7.026, 9.596, 16.692], [3.304, 9.453, 13.021], [10.429, 6.297, 15.771], [4.56, 7.773, 16.692], [8.598, 7.266, 18.927], [0.776, 0.573, 18.856], [2.166, 0.769, 14.577]]}, "run_times": ["melt and quench of 2 cells with the learned potential PET-MAD, 64 runs (163 atoms): 2,052 to 5,131 s each on 4 vCPUs (AMD EPYC, Intel Xeon).", "r²SCAN relaxation, 128 runs (163 atoms): 124 to 1,197 s each on 16 vCPUs (AMD EPYC, Intel Xeon).", "HSE06 single point, 4 runs (163 atoms): 412 to 1,347 s each on 16 vCPUs (AMD EPYC, Intel Xeon)."]}